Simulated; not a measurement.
{"formula": "Sr2ZnGe2O7", "space_group": "P-42_1m", "property": "effective masses", "method": {"name": "r²SCAN without spin–orbit coupling or phonons, as the bare bands' conductivity masses, averaged over each edge's carriers at 300 K", "program": "The DFT code and BoltzTraP2 26.3.1"}, "notes": ["A carrier's mass is the harmonic mean over directions.", "The distance to the next band is the least at one k-point, among the states within 0.1 eV of the edge.", "The remaining notes are on the crystal's structure and ground state.", "The gap in r²SCAN is typically 20 to 30% too narrow, by our tests."], "caution": "Some of these results are doubtful; see the notes after them.", "values": {"electron_mass_mₑ": 0.41, "electron_masses_by_direction_mₑ": {"in the ab plane": 0.4, "along c": 0.42}, "electron_density_of_states_mass_mₑ": 0.4, "effective_density_of_conduction_states_at_300_K_per_cm3": 6.4e+18, "conduction_bottom_at": "Γ", "distance_to_the_next_conduction_band_eV": 2.09, "hole_mass_mₑ": 7.5, "hole_masses_by_direction_mₑ": {"in the ab plane": 7.3, "along c": 7.9}, "hole_density_of_states_mass_mₑ": 7.9, "effective_density_of_valence_states_at_300_K_per_cm3": 5.5e+20, "valence_top_at": "Z", "distance_to_the_next_valence_band_eV": 0.0}, "structure": {"cell": {"a": 8.153, "c": 5.33}, "sites": [["Sr", "4e", 0.1651, 0.6651, 0.4932], ["Zn", "2a", 0, 0, 0], ["Ge", "4e", 0.3569, 0.8569, 0.0474], ["O", "2c", 0, 0.5, 0.8198], ["O", "4e", 0.3616, 0.8616, 0.7245], ["O", "8f", 0.082, 0.1787, 0.7932]], "relaxed_in": "r²SCAN", "starting_structure": "a measured one from the Crystallography Open Database"}, "ground_state": {"method": "r²SCAN", "program": "dft", "energy_above_hull_meV_per_atom": 0, "magnetic_order": "none"}, "notes_on_the_results": {"notes": ["HSE06 puts the valence top at Γ, so the holes' masses may differ from these."], "on_the_method": {"known_error": "We have no test on bands as narrow as its holes', whose masses depend strongly on the functional, and whose real carriers often hop as small polarons, while in our tests the electrons' masses of 12 semiconductors were 8% off HSE06's."}}, "run_times": {"this_property": ["r²SCAN single point with band energies, 5 runs (24 atoms, 24 k-points): from 11 s (bands at 26 k-points) to 91 s (bands at 320 k-points) on 16 vCPUs (AMD EPYC), summing to 4.7 min.", "r²SCAN single point with band energies (24 atoms, 24 k-points, bands at 21 k-points): 28 s on 4 vCPUs (AMD EPYC).", "BoltzTraP2, band interpolation and Boltzmann transport (24 atoms, 7 bands, 297 irreducible k-points): 9 s on 4 vCPUs (AMD EPYC).", "Together these used 78 vCPU-minutes."]}}